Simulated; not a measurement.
{"formula": "Ta5Si0.75Ge2.25", "space_group": "I4/mcm", "property": "random alloy", "of": {"alloy": "Ta5(Si1-xGex)3", "x": 0.75}, "method": {"name": "r²SCAN on a special quasirandom cell of 64 atoms, at 0 K and without the entropy of mixing", "program": "The DFT code, and icet 4.0 for the arrangement", "known_error": "We have no test on such alloys, and in our tests on eight alloys of two metals, the mixing energy missed the measured or fitted one by 17 meV per atom on average, and by 48 in Cu–Au."}, "notes": ["Neither end member was found to have moments, and the cell was calculated without spin.", "The distances are means over each shared site's 9 or 10 nearest atoms.", "Si is spread evenly over 2 kinds of site, though real atoms may prefer one.", "The formation energy is relative to bcc Ta, diamond Ge and diamond Si."], "values": {"mixing_energy_meV_per_atom": 2.2, "interaction_parameter_eV_per_shared_site": 0.032, "formation_energy_eV_per_atom": -0.479, "density_g_per_cm3": 13.85, "volume_Å3_per_atom": 16.32, "volume_above_vegards_law_percent": 0.0, "mean_nearest_neighbour_distances_Å": {"Ta–Si": 2.68, "Ta–Ge": 2.71, "Si–Ge": 2.48, "Ge–Ge": 2.53}}, "structure": {"cell": {"a": 6.604, "c": 11.978}, "sites": [["Ta", "4c", 0, 0, 0], ["Ta", "16l", 0.1622, 0.6622, 0.1527], [{"Si": 0.25, "Ge": 0.75}, "4a", 0, 0, 0.25], [{"Si": 0.25, "Ge": 0.75}, "8h", 0.3659, 0.8659, 0]], "relaxed_in": "r²SCAN", "starting_structure": "one between the relaxed Ta5Si3 and Ta5Ge3, both begun in the structure of Ta5Si3, which is a measured one from the Crystallography Open Database"}, "ground_state": {"method": "r²SCAN", "program": "dft", "energy_above_hull_meV_per_atom": 10}, "notes_on_the_results": {"notes": ["Among measured and predicted phases the hull is of Ta5Ge3 (I4/mcm) and Ta5GeSi2 (I4/mcm), and lies 8 meV per atom below the end members in this structure, from which the mixing energy is taken.", "The mixing energy takes the end members on the cell's own k-points, and would be 1.8 meV per atom with them on their usual meshes. In our tests on small cells of metals, the k-points left errors of up to 4 meV per atom in the mixing energy.", "The structure is the supercell's average, in Ta5Si3's symmetry, and the atoms lie up to 0.07 Å from its sites. A learned potential took the relaxation's first steps, and DFT finished it."]}, "run_times": {"this_property": ["r²SCAN single point, 4 runs (16 atoms): from 9 s (36 k-points, spin-polarised) to 16 s (147 k-points, spin-polarised, light settings) on 4 vCPUs (AMD EPYC), summing to 50 s.", "r²SCAN single point (16 atoms, 432 k-points): 8 s on 16 vCPUs (AMD EPYC).", "r²SCAN relaxation, 2 runs (16 atoms): 9 s (144 k-points, 5 steps) and 10 s (432 k-points, 3 steps) on 16 vCPUs (AMD EPYC).", "r²SCAN single point with band energies (16 atoms, 200 k-points, bands at 90 k-points): 10 s on 16 vCPUs (AMD EPYC).", "r²SCAN single point with density of states (16 atoms, 75 k-points, 600-point k-mesh for the density of states): 9 s on 16 vCPUs (AMD EPYC).", "r²SCAN+SOC single point with density of states (16 atoms, 75 k-points, 600-point k-mesh for the density of states): 17 s on 16 vCPUs (AMD EPYC).", "The learned potential PET-MAD, first guess at the structure, which DFT may not use (16 atoms): 12 s on 4 vCPUs (Intel Xeon).", "r²SCAN single point, 7 runs (16 atoms): from 12 s (147 k-points, light settings) to 2.0 min (384 k-points) on 4 vCPUs (Intel Xeon), summing to 5.4 min.", "r²SCAN single point (64 atoms, 96 k-points): 3.4 min on 16 vCPUs (Intel Xeon).", "r²SCAN relaxation, 2 runs (5 steps): 12 s (16 atoms, 144 k-points) and 4.2 min (64 atoms, 36 k-points) on 16 vCPUs (Intel Xeon).", "r²SCAN single point with band energies (16 atoms, 200 k-points, bands at 90 k-points): 17 s on 16 vCPUs (Intel Xeon).", "The learned potential PET-MAD, relaxations of the shaken end members, with the choice of their supercell, 2 runs: 43 s (64 atoms) and 52 s (128 atoms) on 4 vCPUs (AMD EPYC).", "HSE06 single point with band energies, 2 runs (16 atoms, 75 k-points, bands at 8 k-points): 29 to 55 s each on 16 vCPUs (Intel Xeon).", "icet and the learned potential PET-MAD, search for a special quasirandom structure, and its relaxation to start DFT from (64 atoms): 23 s on 4 vCPUs (AMD EPYC).", "Together these used 3.4 vCPU-hours.", "Of these, the runs added for a random alloy's supercell (methods run: r²SCAN, a learned potential, HSE06) used 3.3 vCPU-hours.", "A calculation may also rest on runs that weren't added for it.", "Its runs, timed or not, include those on its pure end members."]}}